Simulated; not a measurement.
{"molecule": "SiBr", "what": "The cross section and rate for the ionisation of bromosilylidyne radical by electrons, with its polarisability, in the gas", "formula": "BrSi", "about": "Each species is calculated as one molecule in vacuum, in its lowest form found. Molecules are chosen to fill series, and some have never been made.", "series": ["The ions of MBr, in the gas", "The ions of SiX, in the gas", "The ions of SiHₙBr, in the gas", "The ions of SiMeₙBr, in the gas", "The ions of SiFₙBr, in the gas", "The ions of SiClₙBr, in the gas", "The ions of SiBrₙ, in the gas", "The ions of SiBrIₙ, in the gas", "The ions of SiBr(NMe2)ₙ, in the gas", "The ions of SiBr(OMe)ₙ, in the gas"], "method": {"structure": "The lowest form found of the neutral, a doublet, from starts that the learned potential OrbMol-v2 proposed. It was relaxed in ωB97X-D3(BJ), in PySCF.", "cross_section": "The binary-encounter-Bethe (BEB) model of Kim and Rudd (Phys. Rev. A 50, 3954), a formula with no fitted constant, on the binding and kinetic energies of Hartree–Fock orbitals from PySCF 2.15.1. Those are in def2-TZVP. The level with the largest share (95%) of the orbital that ωB97X-D3(BJ)'s ion lacks is moved to ωB97M-V's vertical ionisation energy, as is any that lies above that, and the others keep Hartree–Fock's energies, which are often too deep. The rates depend strongly on those levels, so they're rougher than the peak. It's the total over all the ions that a collision gives, but leaves out excitation followed by autoionisation. Orbitals of like energies are listed together. Atoms beyond Ne have that basis uncontracted, and SBKJC core potentials, after Huo and Kim (Chem. Phys. Lett. 319, 576). Ionisation from those cores is left out.", "on_G₀W₀'s_levels": "The same sum, on ωB97X-D3(BJ)'s orbitals in that basis, with their binding energies from PySCF's G₀W₀ (density-fitted, by analytic continuation), and with no level moved. Each estimates a band of the photoelectron spectrum, without spin–orbit coupling, though beyond about 20 eV a real band often breaks up into satellites. Levels that DFT puts deeper than 40 eV only keep DFT's energies, and are marked so. A level's make-up is Löwdin's, in the free atoms' orbitals. Each spin has levels of its own, which only roughly stand for the ion's multiplets.", "dipole_and_polarisability": "ωB97M-V without its VV10 term, in PySCF, with all electrons in x2c-TZVPPall and diffuse functions. The polarisability is the electronic part alone, from the dipole in small static fields."}, "checks_against_measurements": ["On 13 measured peak cross sections of main-group molecules (etchants, CO2 and halides of Si, Ga, Ge and Sn), BEB on Hartree–Fock's levels is off by a mean of 1.54 Å² (20.6%), and it misses the limits that were set beforehand (20% in values, 50% in their differences, and 85% of those with the right sign). Its mean signed error is -9.8%, and its largest is 3.71 Å². Its differences between related molecules are 38% off, and 10 of the 11 that are clearly not zero have the right sign. On those 13, BEB on G₀W₀'s levels is off by 22.7%, and misses the limits too. On 7 more (alcohols, oxides of nitrogen and C2H2), which are too few to judge, the two are off by 12.5% and 20.6%, or 16.1% and 19.5% with a rough value for SiMe4.", "The rates, and the cross sections away from the peak, aren't checked.", "On 240 measured photoelectron bands up to 20 eV, of 50 small closed-shell molecules with no metal (matched in order), G₀W₀ is off by a mean of 0.24 eV (1.6%) and at most 1.0 eV, which passes the limit of 3% that was set beforehand. On 58 measured first bands of closed shells, many with heavy atoms, G₀W₀ is off by a mean of 0.15 eV (1.3%) and at most 0.5 eV, which passes the limit of 3% that was set beforehand. Radicals' aren't checked.", "On 16 measured polarisabilities (of hydrides, halides, three metallocenes and OsO4), ωB97M-V is off by a mean of 0.31 Å³ (3.6%), which passes the limit of 6% that was set beforehand, as do its trends. It had no case like this one, so this counts as unchecked."], "vertical_ionisation_energy_eV": {"ωB97M-V": 7.23, "PBE0-D3(BJ)": 7.51, "r²SCAN-D4": 7.52, "B2GP-PLYP-D3(BJ)": 7.34, "CCSD(T)": 7.38}, "Hartree–Fock_orbitals_[binding_eV,kinetic_eV,electrons]": [[7.9, 13.6, 1, "moved to the ionisation energy"], [10.7, 13.6, 1], [11.6, 16.2, 2], [11.9, 16.7, 2], [12.4, 16.1, 1], [16.0, 12.7, 1], [17.4, 11.2, 1], [28.4, 12.7, 2]], "BEB_cross_section_Å²": {"8 eV": 0.179, "10 eV": 0.637, "12 eV": 1.18, "15 eV": 2.7, "20 eV": 4.78, "30 eV": 7.01, "50 eV": 8.17, "70 eV": 7.99, "100 eV": 7.26, "200 eV": 5.23, "500 eV": 2.85, "1000 eV": 1.67}, "its_peak": {"eV": 54, "Å²": 8.18}, "BEB_rate_coefficient_for_Maxwellian_electrons_m³_per_s": {"kT = 2 eV": {"value": 7.7e-16, "with_the_methods'_highest_and_lowest_ionisation_energies": [6.6e-16, 7.7e-16]}, "kT = 3 eV": {"value": 4.1e-15, "with_the_methods'_highest_and_lowest_ionisation_energies": [3.7e-15, 4.1e-15]}, "kT = 5 eV": {"value": 1.9e-14, "with_the_methods'_highest_and_lowest_ionisation_energies": [1.8e-14, 1.9e-14]}, "kT = 10 eV": {"value": 7.7e-14, "with_the_methods'_highest_and_lowest_ionisation_energies": [7.5e-14, 7.7e-14]}}, "on_G₀W₀'s_levels": {"G₀W₀_levels_[binding_eV,kinetic_eV,electrons,make-up]": [[7.5, 13.5, 1, "83% Si 3p"], [10.8, 14.5, 1, "37% Si 3s, 36% Br 4p"], [11.3, 16.2, 2, "68% Br 4p"], [11.6, 16.6, 3, "89% Br 4p"], [15.4, 12.1, 1, "51% Si 3s, 42% Br 4p"], [16.0, 11.3, 1, "60% Si 3s, 33% Br 4p"], [24.5, 12.9, 2, "86% Br 4s"]], "BEB_cross_section_Å²": {"8 eV": 0.101, "10 eV": 0.525, "12 eV": 1.13, "15 eV": 2.73, "20 eV": 4.93, "30 eV": 7.3, "50 eV": 8.51, "70 eV": 8.31, "100 eV": 7.54, "200 eV": 5.42, "500 eV": 2.95, "1000 eV": 1.73}, "its_peak": {"eV": 54, "Å²": 8.52}, "BEB_rate_coefficient_for_Maxwellian_electrons_m³_per_s": {"kT = 2 eV": 6.9e-16, "kT = 3 eV": 4e-15, "kT = 5 eV": 1.9e-14, "kT = 10 eV": 7.9e-14}, "agreement": "Its first level, at 7.52 eV, is 4% above ωB97M-V's vertical ionisation energy without its spin–orbit shift. Its peak is 4% above that on Hartree–Fock's levels, and its rate at kT = 3 eV is 4% below theirs."}, "in_ωB97M-V": {"dipole_moment_D": 0.91, "mean_polarisability_Å³": 8.49}, "atoms_in_ωB97X-D3(BJ)_Å": "Si 0.000 0.000 0.000; Br -0.303 1.056 1.930", "run_times": ["ωB97X-D3(BJ) relaxations of a neutral species, with its vibrations, and its single points in four functionals and with spin–orbit coupling, and its ions at that structure, its Hartree–Fock orbitals and its dipole in small fields, in PySCF (2 atoms): 124 s on 4 vCPUs (AMD EPYC).", "ωB97X-D3(BJ) single points of a neutral and its cation, with the neutral's Hartree–Fock orbitals and G0W0 levels, in PySCF (2 atoms): 13 s on 4 vCPUs (AMD EPYC)."]}